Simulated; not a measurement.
{"formula": "Sc2CuAu3", "space_group": "P4mm", "property": "plasma frequency and Fermi velocity", "method": {"name": "r²SCAN", "program": "The DFT code and BoltzTraP2 26.3.1", "known_error": "In our tests on 28 metals, its plasma frequencies missed the measured ones by 13% in the median and were mostly too high, most of all in the magnets Fe and FeSn, at 1.7 and 2.6 times the measured."}, "notes": ["BoltzTraP2 interpolated the bands from 192 irreducible k-points. The sums over the Fermi surface are at 300 K, without spin–orbit coupling. The plasma frequency is Drude's, unscreened. All electrons are taken to have one mean free path λ, which isn't calculated. Correlations that make electrons heavier are left out."], "values": {"plasma_frequency_eV": 4.27, "rms_fermi_velocity_1e5_m_per_s": 6.26, "resistivity_times_mean_free_path_1e-16_ohm_m2": 17.7, "lowest_plasma_frequency_eV": 3.33, "highest_plasma_frequency_eV": 4.67, "resistivity_times_mean_free_path_along_best_axis_1e-16_ohm_m2": 15.1, "resistivity_times_mean_free_path_along_worst_axis_1e-16_ohm_m2": 26.5}, "structure": {"cell": {"a": 3.489, "c": 8.633}, "sites": [["Sc", "1a", 0, 0, 0], ["Sc", "1b", 0.5, 0.5, 0.4942], ["Cu", "1a", 0, 0, 0.3269], ["Au", "1a", 0, 0, 0.647], ["Au", "1b", 0.5, 0.5, 0.1747], ["Au", "1b", 0.5, 0.5, 0.8363]], "relaxed_in": "r²SCAN", "starting_structure": "a calculated one from the Open Quantum Materials Database"}, "ground_state": {"method": "r²SCAN", "program": "dft", "energy_above_hull_meV_per_atom": 2, "magnetic_order": "none"}, "notes_on_the_results": {"notes": ["The plasma frequency is 4.67 eV in the ab plane and 3.33 along c, with a root mean square of 4.27. On their own k-mesh, these sums have 0.31 states per eV and atom at the Fermi level.", "The resistivity times λ is 15.1 × 10⁻¹⁶ Ω m² in the ab plane and 26.5 along c, with a harmonic mean of 17.7."]}, "run_times": {"this_property": ["r²SCAN single point with band energies, 3 runs (6 atoms, 384 k-points): from 14 s (bands at 84 k-points) to 48 s (bands at 320 k-points) on 4 vCPUs (AMD EPYC), summing to 81 s.", "BoltzTraP2, band interpolation and Boltzmann transport, 2 runs (6 atoms, 3 bands): 7 s (84 irreducible k-points) and 7 s (192 irreducible k-points) on 4 vCPUs (AMD EPYC).", "Together these used 6.3 vCPU-minutes."]}}